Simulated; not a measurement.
{"formula": "Gd(NO3)(OH)2", "space_group": "P2_1", "property": "relaxed structure and formation energy", "method": {"name": "r²SCAN+rVV10", "program": "dft", "known_error": "On layered crystals in our tests, it missed measured formation enthalpies by 0.08 eV per atom and volumes by 1.9% on average. Its competing phases and elements may have used any of our builds. Put on one zero, their energies agreed within 0.13 meV per atom in nine of ten, but about one magnetic run in fifty ended in another state."}, "notes": ["The hull is built from a list of measured and predicted phases of these elements, in the same method. Most of those were relaxed by a learned potential and then loosely by DFT, which in a few left the potential's cell as it was.", "The formation energy leaves out zero-point energy, which matters with so much hydrogen.", "A label such as H1 counts that element's sites, in the structure's order.", "Our list of phases has no other structure of this formula, so none was compared.", "Its gap is called direct or indirect in the zone of the magnetic cell, which is twice as large as the crystal's primitive cell and folds its bands.", "The gap in r²SCAN+rVV10 is typically 20 to 30% too narrow, by our tests.", "r²SCAN+rVV10 can choose the wrong magnetic order, or give one to a crystal that really has none."], "structure": {"cell": {"a": 6.245, "b": 3.71, "c": 7.663, "beta": 97}, "sites": [["Gd", "2a", 0.2362, 0, 0.4059], ["N", "2a", 0.28, 0.3772, 0.0686], ["H", "2a", 0.0999, 0.9968, 0.7613], ["H", "2a", 0.3337, 0.4795, 0.6909], ["O", "2a", 0.0229, 0.0049, 0.6437], ["O", "2a", 0.1546, 0.115, 0.0773], ["O", "2a", 0.3138, 0.5116, 0.9296], ["O", "2a", 0.3742, 0.4974, 0.2146], ["O", "2a", 0.3766, 0.4942, 0.574]], "relaxed_in": "r²SCAN+rVV10", "before_relaxation": {"source": "a measured one from the Crystallography Open Database", "space_group": "P2_1", "cell": {"a": 6.355, "b": 3.723, "c": 7.749, "beta": 96.92}, "sites": [["Gd", "2a", 0.2369, 0, 0.4086], ["N", "2a", 0.2769, 0.3697, 0.0728], ["H", "2a", 0.0838, 0.9987, 0.7533], ["H", "2a", 0.3261, 0.4976, 0.6797], ["O", "2a", 0.02, 0.0097, 0.6403], ["O", "2a", 0.1529, 0.1111, 0.0842], ["O", "2a", 0.3104, 0.5017, 0.9319], ["O", "2a", 0.371, 0.4787, 0.2138], ["O", "2a", 0.3785, 0.5037, 0.5749]]}}, "values": {"formation_energy_eV_per_atom": -1.657, "energy_above_hull_meV_per_atom": 0, "cohesive_energy_eV_per_atom": 4.77, "band_gap_eV": 4.11, "gap_is_direct": true, "least_direct_gap_eV": 4.11, "density_g_per_cm3": 4.77, "volume_Å3_per_atom": 9.79, "magnetic_order": "antiferromagnetic", "kind_of_order_is_decided_in_this_method": true, "net_moment_μB_per_formula_unit": 0.0, "dimensions_of_bonding": 2, "is_polar": true, "nearest_neighbours_Å": {"H–O": 0.97, "N–O": 1.22, "Gd–O": 2.35}, "neighbours": {"Gd": "9 O at 2.35 to 2.58 Å", "N": "3 O (1 at 1.22, 1 at 1.26 and 1 at 1.28 Å)", "H1": "1 O at 0.97 Å, facing 1 O at 2.44 Å (O–H···O 155°)", "H2": "1 O at 0.97 Å, facing 1 O at 1.85 Å (O–H···O 166°)", "O1 and O5": "1 H at 0.97 Å and 3 Gd at 2.35 to 2.47 Å", "O2": "1 N at 1.26 Å and 1 Gd at 2.54 Å", "O3": "1 N at 1.22 Å", "O4": "1 N at 1.28 Å and 2 Gd at 2.57 and 2.58 Å"}, "shortest_distances_of_other_pairs_Å": {"Gd–Gd": 3.71}, "lowest_mixture_of_other_formulas": [{"formula": "Gd(OH)3", "space_group": "P6_3/m", "share_of_atoms": 0.518, "formation_energy_eV_per_atom": -2.112, "structure_is_from": "the Materials Project"}, {"formula": "Gd(NO3)3", "space_group": "P2_1/c", "share_of_atoms": 0.481, "formation_energy_eV_per_atom": -1.067, "structure_is_from": "the Materials Project"}], "energy_above_that_mixture_meV_per_atom": -48}, "measured": ["Measured at an unlisted temperature: a = 6.355 Å, b = 3.723 Å, c = 7.749 Å and β = 96.92° (Song et al., Chemistry of Materials, 2017; COD 4002700). The relaxed volume is 3.2% smaller. In the measured cell, the relaxed fractional coordinates put every atom but H within 0.06 Å of its measured place, and every H within 0.13 Å. A measured place of H is often rough, above all where it was found with X-rays, which hardly see H and put it too near the atom that it is bonded to.", "Measured: volume 10.11 Å³/atom (296 K, diffraction)."], "notes_on_the_results": {"notes": ["DFT reaches this structure both by itself and after a learned potential has taken the relaxation's first steps. No distortion of lower symmetry was looked for, except any that an order of spins or orbitals brings, so the crystal may be unstable against one.", "Through its 9 O, Gd shares faces with 2 Gd, edges with 4 Gd and 1 N, and a corner with 1 N. Through its 3 O, N shares an edge with 1 Gd, and a corner with 1 Gd.", "The strongest bonds, judged by their lengths, form layers, and the shortest contact between those is H–O at 1.85 Å. Between atoms other than H it is O–O at 2.80 Å.", "The formation energy is relative to ferromagnetic hcp Gd, N₂ molecules, H₂ molecules and O₂ molecules.", "The relaxed crystal is itself among the listed phases, and the Materials Project or the COD lists a sample in its space group."]}, "run_times": {"relaxation_and_ground_state": ["r²SCAN+rVV10 single point, 14 runs (spin-polarised): from 7 s (18 atoms, 60 k-points, light settings) to 15 s (36 atoms, 30 k-points, light settings) on 16 vCPUs (AMD EPYC), summing to 2.5 min.", "r²SCAN+rVV10 single point (18 atoms, 54 k-points, spin-polarised): 23 s on 4 vCPUs (AMD EPYC).", "r²SCAN+rVV10 relaxation, 5 runs (spin-polarised): from 15 s (18 atoms, 36 k-points, 6 steps) to 85 s (36 atoms, 120 k-points, 2 steps) on 16 vCPUs (AMD EPYC), summing to 2.9 min.", "r²SCAN+rVV10 single point with band energies, 3 runs (36 atoms, 120 k-points, spin-polarised): from 93 s (bands at 60 k-points) to 2.1 min (bands at 111 k-points) on 16 vCPUs (AMD EPYC), summing to 5.4 min.", "Together these used 2.9 vCPU-hours."]}}